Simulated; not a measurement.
{"formula": "CaYCu3", "space_group": "Cmcm", "property": "Bader charges", "method": {"name": "r²SCAN, with Bader's analysis of the density", "program": "our DFT code", "known_error": "In our tests on over 100 crystals, our DFT code's and VASP's mean charges of an element differed by 0.01 e in the median, and by about 0.3 e at most, in perchlorates, where our DFT code's match a calculation with all the electrons."}, "notes": ["Sites are numbered by element in the order of the structure's list, and are given only where an element's atoms differ by 0.05 e or more.", "A Bader charge is not an oxidation state: in a salt it's usually smaller, and in an alloy it also counts how the atoms share the space.", "Our own script averages the atoms' charges, and gives any maximum of the density on a bond between two like atoms of a non-metal or metalloid to those atoms.", "Electrons between the atoms, as in an electride, count as an atom's unless the density has a maximum there."], "values": {"mean_charges_e": {"Ca": 1.27, "Y": 1.71, "Cu": -0.99}, "charges_of_unlike_sites_e": {"Cu1": -1.28, "Cu2": -0.85, "Cu3": -0.85}, "mean_basin_volumes_Å3": {"Ca": 16.2, "Y": 16.2, "Cu": 23.2}}, "structure": {"cell": {"a": 3.767, "b": 25.708, "c": 4.219}, "sites": [["Ca", "4c", 0, 0.2011, 0.25], ["Y", "4c", 0, 0.9316, 0.25], ["Cu", "4c", 0, 0.3384, 0.25], ["Cu", "4c", 0, 0.5222, 0.25], ["Cu", "4c", 0, 0.6144, 0.25]], "relaxed_in": "r²SCAN", "starting_structure": "a calculated one from the Alexandria database"}, "ground_state": {"method": "r²SCAN", "program": "our DFT code", "energy_above_hull_meV_per_atom": 30, "magnetic_order": "none"}, "run_times": {"this_property": ["Our DFT code, r²SCAN single point with Bader charges (10 atoms, 540 k-points): 18 s on 16 vCPUs (AMD EPYC)."]}}